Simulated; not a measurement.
{"series": "Rh on Y's site in different crystals", "what_changes": "the host, in order of its band gap", "about": "These values are gathered from the members' own records, and the series may have further members that aren't given here. A pair of members is compared in the methods that have both. The methods disagree on it if two put it in opposite orders, each by more than any stated margin, and it's otherwise too close to tell if one is within that margin. Signs are counted likewise. A percentage is null where the mean size is within the margin. Agreement between methods doesn't show that they're right.", "quantities": [{"quantity": "the donor level, at which it stops being positive, in eV below the conduction-band bottom", "methods_and_checks": ["Each member is one guest atom in a supercell at one k-point, corrected for the cell's size, and usually by a larger cell in r²SCAN, which in narrow gaps has four. With VASP its structures were searched for in PBEsol and relaxed in r²SCAN, with rVV10 where that is named. The hybrids HSE06 and DD-RSH-CAM, in our DFT code, start mainly from those and from each other's, and r²SCAN's levels are set against HSE06's band edges, so the three aren't independent. Spin–orbit coupling is left out. Where an element has several sites, members may be on different ones. A value that isn't settled is left out, and the members' own records have further doubts. On 104 measured levels r²SCAN was 14% of the gap off on average, which passed our mark. It missed on 3d metals on a site and in Ge. On 105 measured levels HSE06 was 13% of the gap off on average, which passed our mark. It missed on 3d metals on a site, on interstitials and in Ge. On 98 measured levels DD-RSH-CAM was 16% of the gap off on average, which passed our mark. It missed on 3d metals on a site, on interstitials, in Ge, on single acceptors, on interstitial hydrogen and on 3d metals. The tests of the method as it's run here weren't blind: the calculation, and our rules for which values count, were refined after results on those cases had been seen, though nothing was fitted to them. In earlier blind tests against measurement, all three passed our mark on hydrogen and missed it on single donors, and r²SCAN passed it on 3d metals and missed it on single acceptors. A level in the gap is never negative, so the tally of signs says nothing here."], "members": [{"member": "YAl3N4 (Cm)", "r²SCAN": 1.82, "HSE06": 2.02, "DD-RSH-CAM": 2.3}, {"member": "Y3Al5O12 (Ia-3d)", "r²SCAN": 4.21, "HSE06": 4.48, "DD-RSH-CAM": 5.57}, {"member": "YOF (R-3m)", "note": "It has no larger supercell.", "r²SCAN": 4.38, "HSE06": 4.52, "DD-RSH-CAM": 5.58}], "agreement": {"margin": 0.05, "all methods": {"on_each_member's_sign": {"agree": 3, "disagree": 0}, "on_each_pair's_order": {"agree": 2, "disagree": 0, "too_close_to_tell": 1}}, "HSE06 against r²SCAN": {"on_each_member's_sign": {"agree": 3, "disagree": 0}, "on_each_pair's_order": {"agree": 2, "disagree": 0, "too_close_to_tell": 1}, "mean_difference": 0.203, "mean_absolute_difference_as_percent_of_the_mean_size": 5.9, "mean_absolute_difference_in_changes_between_members_as_percent_of_their_mean_size": 5.1}, "DD-RSH-CAM against r²SCAN": {"on_each_member's_sign": {"agree": 3, "disagree": 0}, "on_each_pair's_order": {"agree": 2, "disagree": 0, "too_close_to_tell": 1}, "mean_difference": 1.01, "mean_absolute_difference_as_percent_of_the_mean_size": 29.2, "mean_absolute_difference_in_changes_between_members_as_percent_of_their_mean_size": 34.4}}}, {"quantity": "the acceptor level, at which it turns negative, in eV above the valence-band top", "methods_and_checks": ["Each member is one guest atom in a supercell at one k-point, corrected for the cell's size, and usually by a larger cell in r²SCAN, which in narrow gaps has four. With VASP its structures were searched for in PBEsol and relaxed in r²SCAN, with rVV10 where that is named. The hybrids HSE06 and DD-RSH-CAM, in our DFT code, start mainly from those and from each other's, and r²SCAN's levels are set against HSE06's band edges, so the three aren't independent. Spin–orbit coupling is left out. Where an element has several sites, members may be on different ones. A value that isn't settled is left out, and the members' own records have further doubts. On 104 measured levels r²SCAN was 14% of the gap off on average, which passed our mark. It missed on 3d metals on a site and in Ge. On 105 measured levels HSE06 was 13% of the gap off on average, which passed our mark. It missed on 3d metals on a site, on interstitials and in Ge. On 98 measured levels DD-RSH-CAM was 16% of the gap off on average, which passed our mark. It missed on 3d metals on a site, on interstitials, in Ge, on single acceptors, on interstitial hydrogen and on 3d metals. The tests of the method as it's run here weren't blind: the calculation, and our rules for which values count, were refined after results on those cases had been seen, though nothing was fitted to them. In earlier blind tests against measurement, all three passed our mark on hydrogen and missed it on single donors, and r²SCAN passed it on 3d metals and missed it on single acceptors. A level in the gap is never negative, so the tally of signs says nothing here."], "members": [{"member": "YAl3N4 (Cm)", "r²SCAN": 2.59, "HSE06": 2.38, "DD-RSH-CAM": 2.58}, {"member": "Y3Al5O12 (Ia-3d)", "r²SCAN": 3.07, "HSE06": 2.84, "DD-RSH-CAM": 3.43}, {"member": "YOF (R-3m)", "note": "It has no larger supercell.", "r²SCAN": 2.92, "HSE06": 2.71, "DD-RSH-CAM": 3.72}], "agreement": {"margin": 0.05, "all methods": {"on_each_member's_sign": {"agree": 3, "disagree": 0}, "on_each_pair's_order": {"agree": 2, "disagree": 1}}, "HSE06 against r²SCAN": {"on_each_member's_sign": {"agree": 3, "disagree": 0}, "on_each_pair's_order": {"agree": 3, "disagree": 0}, "mean_difference": -0.217, "mean_absolute_difference_as_percent_of_the_mean_size": 7.6, "mean_absolute_difference_in_changes_between_members_as_percent_of_their_mean_size": 4.2}, "DD-RSH-CAM against r²SCAN": {"on_each_member's_sign": {"agree": 3, "disagree": 0}, "on_each_pair's_order": {"agree": 2, "disagree": 1}, "mean_difference": 0.383, "mean_absolute_difference_as_percent_of_the_mean_size": 13.6, "mean_absolute_difference_in_changes_between_members_as_percent_of_their_mean_size": 168.8}}}, {"quantity": "formation energy from the elements at 0 K, with the Fermi level in mid-gap, in eV", "methods_and_checks": ["The guest comes from its element at 0 K, and any atom that it replaces returns to its own, so no compound limits their chemical potentials. The Fermi level is in the middle of HSE06's gap, and each method has its own lowest charge there. The elements have r²SCAN's structures and magnetic orders in each method, but for weak moments and moves worth under 0.05 eV, and any change that r²SCAN found in a larger supercell is added in each. Unless it's noted otherwise, the r²SCAN and rev-vdW-DF2 values are VASP's, shifted by our DFT code's difference from it on single points in r²SCAN. The HSE06 value comes from the same code and supercells as its levels, with no dispersion forces. The rev-vdW-DF2 value comes from single points in VASP on r²SCAN's structures and spins, at each charge within 0.5 eV of the lowest in r²SCAN. HSE06's and rev-vdW-DF2's formation energies haven't been checked against measurements."], "members": [{"member": "YAl3N4 (Cm)", "note": "The charge in mid-gap is +1 in r²SCAN, 0 in HSE06, 0 in rev-vdW-DF2. HSE06's value rests on elemental Rh and Y, and a hybrid is poorly suited to a metal with partly filled d bands.", "r²SCAN": 4.72, "HSE06": 4.5, "rev-vdW-DF2": 4.57}, {"member": "Y3Al5O12 (Ia-3d)", "note": "The charge in mid-gap is −1 in r²SCAN, −1 in HSE06, 0 in rev-vdW-DF2. HSE06's value rests on elemental Rh and Y, and a hybrid is poorly suited to a metal with partly filled d bands.", "r²SCAN": 9.87, "HSE06": 9.29, "rev-vdW-DF2": 9.94}, {"member": "YOF (R-3m)", "note": "HSE06's value rests on elemental Rh and Y, and a hybrid is poorly suited to a metal with partly filled d bands. It has no larger supercell.", "r²SCAN": 9.88, "HSE06": 9.22, "rev-vdW-DF2": 9.85}], "agreement": {"margin": 0.1, "all methods": {"on_each_member's_sign": {"agree": 3, "disagree": 0}, "on_each_pair's_order": {"agree": 2, "disagree": 0, "too_close_to_tell": 1}}, "HSE06 against r²SCAN": {"on_each_member's_sign": {"agree": 3, "disagree": 0}, "on_each_pair's_order": {"agree": 2, "disagree": 0, "too_close_to_tell": 1}, "mean_difference": -0.487, "mean_absolute_difference_as_percent_of_the_mean_size": 6.0, "mean_absolute_difference_in_changes_between_members_as_percent_of_their_mean_size": 8.5}, "rev-vdW-DF2 against r²SCAN": {"on_each_member's_sign": {"agree": 3, "disagree": 0}, "on_each_pair's_order": {"agree": 2, "disagree": 0, "too_close_to_tell": 1}, "mean_difference": -0.0367, "mean_absolute_difference_as_percent_of_the_mean_size": 1.0, "mean_absolute_difference_in_changes_between_members_as_percent_of_their_mean_size": 4.3}}}]}